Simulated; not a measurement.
{"formula": "KRhHCl6", "space_group": "P1", "property": "magnetic ground state among collinear orders", "method": {"name": "r²SCAN+rVV10", "program": "dft", "known_error": "On insulators without a U in our tests, it told rightly whether a magnet has a net moment or is an antiferromagnet in 124 of 135, missed measured ordered moments by 0.4 μB on average, and gave an order to 9 of 22 that really have none. Its competing phases and elements may have used any of our builds. Put on one zero, their energies agreed within 0.13 meV per atom in nine of ten, but about one magnetic run in fifty ended in another state."}, "notes": ["The moments are spins alone, and a site's is that within a sphere whose radius is about 0.4 of its atom's shortest bond. That holds only a third to three quarters of a 4d or 5d ion's spin.", "A label such as Cl1 counts that element's sites, in the structure's order.", "Without a U, the gap in r²SCAN+rVV10 of a compound with moments on an open d shell can be several times too narrow."], "caution": "Some of these results are doubtful; see the notes after them.", "values": {"magnetic_order": "antiferromagnetic", "kind_of_order_is_decided_in_this_method": true, "net_moment_μB_per_formula_unit": 0.0, "site_moments_μB": {"Rh": [0.48, -0.48], "Cl1": [0.04, -0.04], "Cl3": [0.05, -0.05], "Cl4": [0.03, -0.03], "Cl6": [0.07, -0.07]}, "list_of_orders": [{"order": "the ground state's order (spins opposed in none of the Rh–Rh pairs at 6.03 Å, all at 6.25 Å and all at 6.43 Å)", "energy_meV_per_magnetic_atom": -15.7}, {"order": "spins opposed in all of the Rh–Rh pairs at 6.03 Å, none at 6.25 Å and all at 6.43 Å", "energy_meV_per_magnetic_atom": -15.6}, {"order": "spins opposed in all of the Rh–Rh pairs at 6.03 Å, none at 6.25 Å and none at 6.43 Å", "energy_meV_per_magnetic_atom": -7.0}, {"order": "spins opposed in none of the Rh–Rh pairs at 6.03 Å, none at 6.25 Å and all at 6.43 Å", "energy_meV_per_magnetic_atom": -6.8}, {"order": "parallel spins", "energy_meV_per_magnetic_atom": 0}]}, "structure": {"cell": {"a": 6.034, "b": 6.257, "c": 6.411, "alpha": 96.79, "beta": 98.31, "gamma": 114.46}, "sites": [["K", "1a", 0, 0, 0], ["Rh", "1a", 0.8758, 0.381, 0.4809], ["H", "1a", 0.4097, 0.4158, 0.4901], ["Cl", "1a", 0.0569, 0.5499, 0.2108], ["Cl", "1a", 0.1178, 0.1726, 0.505], ["Cl", "1a", 0.191, 0.6896, 0.7362], ["Cl", "1a", 0.5675, 0.0683, 0.2181], ["Cl", "1a", 0.6324, 0.5983, 0.4669], ["Cl", "1a", 0.6865, 0.2109, 0.743]], "relaxed_in": "r²SCAN+rVV10", "starting_structure": "a calculated one from the Alexandria database"}, "ground_state": {"method": "r²SCAN+rVV10", "program": "dft", "energy_above_hull_meV_per_atom": 71}, "notes_on_the_results": {"notes": ["By their coarse meshes of k-points, the list's energies can be several meV off.", "Spins are parallel out to 6.03 Å, and opposed in all of the Rh–Rh pairs at 6.26 Å and in all at 6.41 Å. The spins form alternating (0 1 −1) layers, 4.6 Å apart.", "This is the lowest state found from 13 collinear starts. The list's distances and energies, per Rh, are from rougher runs with fewer k-points, on the structure relaxed from parallel spins. With the two compared states relaxed and with the full k-points, this state lies 16.8 meV per Rh below parallel spins. The list leaves out further states, from −6.6 up. In the list, the state at 0 is a metal.", "The ground state leaves out spin–orbit coupling, which is strong on Rh, and can change or remove the moments, and with them the order and any gap."]}}